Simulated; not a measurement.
{"formula": "ZnTeO4", "space_group": "C2/c", "property": "phonon spectrum", "method": {"name": "harmonic phonons by finite displacements in r²SCAN", "program": "The DFT code for the forces and phonopy 4.13 for the interpolation, with our own scripts for the force constants and sums", "known_error": "In our tests of r²SCAN on insulators without moments, the highest optical frequency at Γ, without any longitudinal shift, was typically 1.3% from the measured one (91 crystals) and the entropy at 298 K 1.2% (62), with nine in ten within about 6 and 4%, but one soft polar mode was 30% too low."}, "notes": ["The force constants are from frozen waves at 6 distinct wavevectors, on a superlattice that is at least 10 Å across.", "The LO–TO splitting is from Born charges and ε∞ found by perturbation theory with r²SCAN.", "The sums over the modes are given whether or not the crystal survives to each temperature, and leave out anharmonicity and thermal expansion.", "An instability between the calculated wavevectors could be missed, as could a weak one to a uniform strain.", "The Debye temperature is that of a Debye spectrum with the same mean frequency, and can lie far from the usual one, which rests on the sound waves.", "Wavevectors q are in the reciprocal axes of the conventional cell. After ≡ comes the shortest equivalent one.", "The values leave out spin–orbit coupling.", "The remaining notes are on the crystal's structure and ground state.", "The gap of an oxide of Zn, Cd, In or tetravalent Sn in r²SCAN is often half the real one."], "caution": "Some of these results are doubtful; see the notes after them.", "values": {"has_imaginary_modes": false, "highest_frequency_cm-1": 820, "optical_frequencies_at_gamma_cm-1": [75, 77, 133, 151, 158, 169, 195, 226, 229, 254, 270, 301, 302, 335, 348, 356, 392, 399, 414, 423, 424, 494, 514, 532, 549, 617, 635, 637, 675, 699, 752, 770, 817], "frequencies_at_zone_boundary_cm-1": {"q = (1, 0, 0) ≡ (0, 1, 0)": [23, 42, 91, 103, 114, 116, 146, 147, 170, 194, 222, 240, 261, 276, 293, 320, 340, 343, 347, 381, 405, 406, 439, 444, 508, 515, 543, 576, 624, 636, 669, 672, 700, 770, 795, 820], "q = (1/2, 1/2, 0)": [31, 59, 88, 100, 126, 129, 162, 171, 190, 202, 207, 222, 242, 267, 282, 303, 339, 341, 358, 383, 406, 414, 423, 434, 507, 510, 533, 551, 632, 637, 648, 676, 744, 761, 798, 806], "q = (1/2, 1/2, 1/2)": [44, 77, 102, 105, 112, 120, 159, 160, 188, 198, 234, 242, 249, 252, 278, 289, 341, 348, 355, 365, 410, 426, 444, 448, 510, 522, 550, 555, 634, 641, 656, 657, 698, 766, 804, 820], "q = (1, 0, 1/2) ≡ (0, 1, 1/2)": [62, 62, 73, 73, 122, 122, 149, 149, 217, 217, 234, 234, 250, 250, 280, 280, 332, 332, 360, 360, 418, 418, 446, 446, 518, 518, 564, 564, 648, 648, 654, 654, 716, 716, 809, 809], "q = (0, 0, 1/2)": [74, 74, 91, 91, 126, 126, 138, 138, 210, 210, 233, 233, 256, 256, 277, 277, 343, 343, 348, 348, 415, 415, 459, 459, 512, 512, 550, 550, 655, 655, 655, 655, 727, 727, 800, 800]}, "dispersion_cm-1": {"(ζ, 0, 0)": {"ζ = 0": [0, 0, 0, 75, 77, 133, 152, 158, 169, 195, 226, 237, 254, 270, 301, 302, 340, 348, 356, 399, 401, 414, 423, 424, 496, 514, 532, 549, 635, 637, 639, 675, 752, 770, 773, 817], "ζ = 1/2*": [53, 56, 72, 94, 130, 137, 158, 169, 196, 204, 207, 217, 242, 267, 281, 303, 339, 342, 356, 386, 402, 414, 428, 431, 507, 510, 529, 554, 632, 640, 646, 676, 745, 761, 795, 807], "ζ = 1": [23, 42, 91, 103, 114, 116, 146, 147, 170, 194, 222, 240, 261, 276, 293, 320, 340, 343, 347, 381, 405, 406, 439, 444, 508, 515, 543, 576, 624, 636, 669, 672, 700, 770, 795, 820]}, "(0, ζ, 0)": {"ζ = 0": [0, 0, 0, 75, 77, 151, 158, 169, 195, 195, 226, 229, 254, 270, 301, 312, 335, 348, 356, 392, 404, 414, 424, 455, 494, 514, 549, 578, 617, 635, 672, 675, 699, 770, 797, 817], "ζ = 1/2*": [23, 46, 66, 71, 84, 143, 149, 173, 174, 195, 224, 236, 258, 273, 297, 316, 338, 345, 351, 390, 396, 417, 427, 451, 501, 515, 546, 577, 620, 636, 672, 672, 699, 770, 796, 819], "ζ = 1": [23, 42, 91, 103, 114, 116, 146, 147, 170, 194, 222, 240, 261, 276, 293, 320, 340, 343, 347, 381, 405, 406, 439, 444, 508, 515, 543, 576, 624, 636, 669, 672, 700, 770, 795, 820]}, "(0, 0, ζ)": {"ζ = 0": [0, 0, 0, 75, 77, 133, 153, 158, 169, 195, 226, 248, 254, 270, 301, 302, 348, 348, 356, 399, 414, 423, 424, 468, 513, 514, 532, 549, 635, 637, 669, 675, 726, 752, 770, 817], "ζ = 1/4*": [47, 48, 70, 80, 110, 127, 152, 155, 175, 201, 220, 246, 252, 274, 278, 315, 334, 338, 353, 375, 415, 416, 448, 462, 508, 524, 534, 550, 640, 645, 666, 670, 723, 740, 783, 812], "ζ = 1/2": [74, 74, 91, 91, 126, 126, 138, 138, 210, 210, 233, 233, 256, 256, 277, 277, 343, 343, 348, 348, 415, 415, 459, 459, 512, 512, 550, 550, 655, 655, 655, 655, 727, 727, 800, 800]}}, "density_of_states": {"bin_width_cm-1": 50, "percent_of_modes": [2, 8, 8, 7, 8, 8, 8, 5, 10, 2, 7, 3, 6, 5, 3, 3, 4]}, "mean_frequency_cm-1": 381, "mean_frequency_by_element_cm-1": {"Zn": 171, "Te": 252, "O": 466}, "debye_temperature_of_the_mean_frequency_K": 731, "widest_gap_cm-1": 37, "branch_groups": [{"branches": 24, "range_cm-1": [0, 468], "kinetic_energy_percent": {"O": 53, "Zn": 25, "Te": 22}}, {"branches": 4, "range_cm-1": [492, 579], "kinetic_energy_percent": {"O": 94}}, {"branches": 4, "range_cm-1": [616, 691], "kinetic_energy_percent": {"O": 93}}, {"branches": 4, "range_cm-1": [698, 820], "kinetic_energy_percent": {"O": 94}}], "zero_point_energy_meV_per_atom": 70.8, "vibrational_free_energy_meV_per_atom": {"50 K": 71, "100 K": 69, "200 K": 59, "298 K": 43, "600 K": -43, "1000 K": -211}, "vibrational_entropy_J_per_K_mol_atoms": {"50 K": 1.8, "100 K": 5.3, "200 K": 12.8, "298 K": 19.4, "600 K": 34.1, "1000 K": 46.1}, "isochoric_heat_capacity_J_per_K_mol_atoms": {"50 K": 3.2, "100 K": 7.6, "200 K": 14.4, "298 K": 18.4, "600 K": 22.8, "1000 K": 24.1}, "isochoric_specific_heat_at_298_K_J_per_g_K": 0.43, "mean_on_site_force_constant_N_per_m": {"Zn": 158, "Te": 728, "O": 243}, "rms_displacement_along_one_axis_at_298_K_Å": null, "rms_displacement_along_one_axis_at_0_K_Å": null, "rms_displacement_by_axis_at_298_K_Å": null}, "structure": {"cell": {"a": 6.039, "b": 11.619, "c": 5.019, "beta": 115.07}, "sites": [["Zn", "4e", 0, 0.2476, 0.25], ["Te", "4e", 0, 0.9275, 0.25], ["O", "8f", 0.182, 0.1874, 0.669], ["O", "8f", 0.1953, 0.0515, 0.1674]], "relaxed_in": "r²SCAN", "starting_structure": "a calculated one from the Alexandria database"}, "ground_state": {"method": "r²SCAN", "program": "dft", "energy_above_hull_meV_per_atom": 86, "magnetic_order": "none"}, "notes_on_the_results": {"notes": ["No mode is imaginary at the wavevectors that were calculated. Between them the interpolation dips to 12i cm⁻¹ in a few modes, which is probably its own error. Calculated directly at q = (1/4, 0, 1/8), where it gave 9i, the lowest mode is 28 cm⁻¹.", "The optical frequencies at Γ are without the shift of the longitudinal modes, which takes none above the highest.", "The zone's boundary is listed only where a wave doubles the cell. The softest mode there has 40% of its kinetic energy on Zn, 39% on O and 20% on Te. O moves furthest.", "The displacements are unsettled and may be far off, and the sums at 50 to 200 K are less sure than the rest, since they rest on the longest waves, which the interpolation makes too soft.", "The dispersion's lines are in the reciprocal axes of the conventional cell, and run from Γ up to the wave that doubles the primitive cell. A point with * is interpolated, which is least sure for the lowest branches, and can make a real mode imaginary. At ζ = 0 the longitudinal modes have their shift for that direction. Here the interpolation may well make the lowest modes too soft.", "The remaining notes are on the crystal's structure and ground state.", "The crystal lies 86 meV per atom above another structure of this formula, one built by analogy with a form of CuTeO₄, in space group Pbcn."]}, "run_times": {"this_property": ["r²SCAN single point (12 atoms, 192 k-points): 13 s on 4 vCPUs (AMD EPYC).", "r²SCAN single point, 94 runs: from 5 s (12 atoms, 192 k-points) to 98 s (96 atoms, 24 k-points) on 16 vCPUs, summing to 29 min.", "r²SCAN DFPT permittivity and Born charges with their ground state (12 atoms, 96 k-points, further k-points of its own for the field's response): 47 s on 16 vCPUs (Intel Xeon).", "phonopy, phonon spectrum and thermal properties from given force constants (12 atoms): 6 s on 4 vCPUs (AMD EPYC).", "phonopy, phonon density of states from given force constants (12 atoms): 3 s on 4 vCPUs (AMD EPYC).", "phonopy, phonon dispersion from given force constants (12 atoms): 2 s on 4 vCPUs (AMD EPYC).", "Together these used 8.1 vCPU-hours."]}}